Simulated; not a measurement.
{"formula": "VB2", "space_group": "P6/mmm", "property": "Bader charges", "method": {"name": "r²SCAN, with Bader's analysis of the density", "program": "our DFT code", "known_error": "In our tests on over 100 crystals, our DFT code's and VASP's mean charges of an element differed by 0.01 e in the median, and by about 0.3 e at most, in perchlorates, where our DFT code's match a calculation with all the electrons."}, "notes": ["A Bader charge is not an oxidation state: in a salt it's usually smaller, and in an alloy it also counts how the atoms share the space.", "Our own script averages the atoms' charges, and gives any maximum of the density on a bond between two like atoms of a non-metal or metalloid to those atoms.", "Electrons between the atoms, as in an electride, count as an atom's unless the density has a maximum there."], "structure": {"cell": {"a": 2.986, "c": 3.013}, "sites": [["V", "1a", 0, 0, 0], ["B", "2d", "1/3", "2/3", 0.5]], "relaxed_in": "r²SCAN", "starting_structure": "a measured one from the Crystallography Open Database"}, "values": {"mean_charges_e": {"V": 1.31, "B": -0.65}, "mean_basin_volumes_Å3": {"V": 8.0, "B": 7.7}}, "ground_state": {"method": "r²SCAN", "program": "our DFT code", "energy_above_hull_meV_per_atom": 0, "magnetic_order": "none"}, "run_times": {"this_property": ["Our DFT code, r²SCAN single point with Bader charges (3 atoms, 22×22×22 k-mesh): 7 s on 4 vCPUs (AMD EPYC)."]}}